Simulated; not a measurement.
{"formula": "C18H14MnN8O4", "space_group": "P-1", "property": "band gap", "method": {"name": "HSE06, without phonons or spin–orbit coupling", "program": "dft", "known_error": "In our tests on eight chalcogenides of divalent manganese, HSE06 missed the measured gap by 0.3 eV on average, and was about 1 eV too narrow in the one oxide."}, "notes": ["The least direct gap is taken within one spin.", "Excitations within a partly filled d shell can absorb light far below this gap.", "Coordinates of k are in the reciprocal axes of the conventional cell.", "The remaining notes are on the crystal's structure and ground state.", "r²SCAN+rVV10 can choose the wrong magnetic order, or give one to a crystal that really has none."], "caution": "The crystal's structure or ground state is in some doubt; see the notes after the results.", "values": {"band_gap_eV": 3.64, "gap_type": "between opposite spins", "valence_top_at": "zone-boundary point k = (0.5, 0, 0.5)", "conduction_bottom_at": "zone-boundary point k = (0.5, 0.5, 0.5)", "least_direct_gap_eV": 3.88, "least_direct_gap_at": "zone-boundary point k = (0.5, 0.5, 0.5)"}, "structure": {"cell": {"a": 8.066, "b": 8.013, "c": 9.123, "alpha": 85.81, "beta": 70.74, "gamma": 68.36}, "sites": [["Mn", "1a", 0, 0, 0], ["C", "2i", 0.0981, 0.4925, 0.6945], ["C", "2i", 0.1852, 0.5665, 0.0523], ["C", "2i", 0.2358, 0.3187, 0.2315], ["C", "2i", 0.2649, 0.5279, 0.5831], ["C", "2i", 0.2849, 0.3921, 0.0843], ["C", "2i", 0.2858, 0.0853, 0.4144], ["C", "2i", 0.36, 0.1656, 0.2791], ["C", "2i", 0.4433, 0.298, 0.9575], ["C", "2i", 0.4471, 0.9106, 0.8007], ["O", "2i", 0.055, 0.0254, 0.2135], ["O", "2i", 0.0699, 0.3894, 0.3402], ["N", "2i", 0.1076, 0.7086, 0.0169], ["N", "2i", 0.2215, 0.0205, 0.5255], ["N", "2i", 0.2863, 0.9756, 0.8656], ["N", "2i", 0.4297, 0.7717, 0.1521], ["H", "2i", 0.0408, 0.9879, 0.6914], ["H", "2i", 0.0805, 0.5235, 0.8141], ["H", "2i", 0.1091, 0.3542, 0.6809], ["H", "2i", 0.1766, 0.9369, 0.214], ["H", "2i", 0.2552, 0.6646, 0.6015], ["H", "2i", 0.2763, 0.5078, 0.4627], ["H", "2i", 0.3925, 0.4332, 0.6026]], "relaxed_in": "r²SCAN+rVV10", "starting_structure": "a measured one from the Crystallography Open Database"}, "ground_state": {"method": "r²SCAN+rVV10", "program": "dft", "energy_above_hull_meV_per_atom": 344, "band_gap_eV": 2.2, "magnetic_order": "ferromagnetic", "kind_of_order_is_decided_in_this_method": false}, "notes_on_the_results": {"notes": ["The valence top is in the majority spin, and the conduction bottom in the other.", "The remaining notes are on the crystal's structure and ground state.", "Its volume ends 8% smaller than in the measured structure from which it began. The calculation leaves out thermal and zero-point expansion.", "The magnetic order is undecided, since the lowest states are too close to rank with confidence. The spins lie 8.0 Å or more apart and hardly couple, so they would be paramagnetic at all but the lowest temperatures.", "The gap depends on the order: in r²SCAN+rVV10 and on the same k-points, another state, with opposed spins and no net moment, has a gap that is 0.07 eV wider."]}, "run_times": {"this_property": ["HSE06 single point with band energies (45 atoms, 18 k-points, bands at 6 k-points, spin-polarised): 57 s on 32 vCPUs (AMD EPYC)."]}}